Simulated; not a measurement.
{"formula": "Ag2SO4", "space_group": "Fddd", "property": "relaxed structure and ground state", "method": {"name": "revPBE+D3", "program": "dft", "in_general": "The crystal is relaxed with density functional theory in a plane-wave PAW code, using revPBE+D3, with spin. That is revPBE, a GGA functional, with the D3(BJ) correction for dispersion forces. DFT starts from a learned potential's guess (PET-MAD or PET-OMat) where that lies near the starting structure, and from the starting structure too where the guess goes far. A few collinear magnetic orders are tried wherever a moment survives, and the relaxation keeps the starting symmetry unless such an order lowers it. All this is at 0 K, for perfectly ordered crystals, without zero-point energy, spin–orbit coupling or a Hubbard U."}, "values": {"volume_Å3_per_atom": 13.98, "density_g_per_cm3": 5.29, "formation_energy_eV_per_atom": -0.763, "band_gap_eV": 1.33, "least_direct_gap_eV": 1.55, "magnetic_order": "none"}, "structure": {"origin_choice": 2, "cell": {"a": 5.652, "b": 10.896, "c": 12.71}, "sites": [["Ag", "16f", 0.125, 0.4296, 0.125], ["S", "8a", 0.125, 0.125, 0.125], ["O", "32h", 0.0258, 0.2943, 0.4436]], "relaxed_in": "revPBE+D3", "starting_structure": "a measured one from the Crystallography Open Database", "before_relaxation": {"space_group": "Fddd", "origin_choice": 2, "cell": {"a": 5.796, "b": 10.224, "c": 12.667}, "sites": [["Ag", "16f", 0.125, 0.4437, 0.125], ["S", "8a", 0.125, 0.125, 0.125], ["O", "32h", 0.0192, 0.2888, 0.4429]]}}, "measured": ["Measured at an unlisted temperature: a = 5.796 Å, b = 10.224 Å and c = 12.667 Å (Brese et al., Journal of Solid State Chemistry, 1990; COD 1509700). The relaxed volume is 4.3% larger. In the measured cell, the relaxed fractional coordinates put every atom within 0.15 Å of its measured place."], "notes_on_the_results": {"notes": ["Relaxed Ag₂SO₄: space group Fddd, 14 atoms in the primitive cell, 13.98 Å³ per atom, 5.29 g/cm³", "Neighbours: Ag has 6 O (2 at 2.39, 2 at 2.49 and 2 at 2.73 Å) and 2 Ag at 3.07 Å. S has 4 O at 1.50 Å. O has 1 S at 1.50 Å and 3 Ag (1 at 2.39, 1 at 2.49 and 1 at 2.73 Å).", "Formation energy: −0.763 eV per atom, from fcc Ag (space group Fm-3m), orthorhombic S₈ (space group Fddd) and O₂ molecules.", "Magnetism: no moments survive from a start with parallel spins.", "Band gap (revPBE+D3): 1.33 eV, indirect, from a point near k = (0, 0, 0.83) to Γ. The least direct gap is 1.55 eV, at Γ. Here k is in the reciprocal axes of the conventional cell."]}, "run_times": {"this_calculation": ["revPBE+D3 single point, 2 runs (14 atoms): 14 s (240 k-points) and 29 s (4×4×4 k-mesh, spin-polarised) on 4 vCPUs (Intel Xeon).", "revPBE+D3 relaxation, 2 runs (14 atoms, 4×4×4 k-mesh): 10 s (3 steps) and 34 s (8 steps) on 4 vCPUs (Intel Xeon).", "revPBE+D3 single point with band energies, 3 runs (14 atoms, 4×4×4 k-mesh): from 11 s (bands at 57 k-points) to 14 s (bands at 8 k-points) on 4 vCPUs (Intel Xeon), summing to 36 s.", "s-dftd3, D3 dispersion energies at several volumes (14 atoms): 1 s on 4 vCPUs (Intel Xeon).", "Together these used 8.3 vCPU-minutes."]}}